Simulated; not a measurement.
{"formula": "Ca2ZnGa2", "space_group": "C2/m", "property": "plasma frequency and Fermi velocity", "method": {"name": "r²SCAN", "program": "The DFT code and BoltzTraP2 26.3.1", "known_error": "In our tests on 28 metals, its plasma frequencies missed the measured ones by 13% in the median and were mostly too high, most of all in the magnets Fe and FeSn, at 1.7 and 2.6 times the measured."}, "notes": ["BoltzTraP2 interpolated the bands from 1876 irreducible k-points. The sums over the Fermi surface are at 300 K, without spin–orbit coupling. The plasma frequency is Drude's, unscreened. All electrons are taken to have one mean free path λ, which isn't calculated. Correlations that make electrons heavier are left out."], "structure": {"cell": {"a": 10.832, "b": 4.426, "c": 10.829, "beta": 118.22}, "sites": [["Ca", "4i", 0.0149, 0, 0.3339], ["Ca", "4i", 0.1917, 0, 0.1072], ["Zn", "4i", 0.2748, 0, 0.6498], ["Ga", "4i", 0.3595, 0, 0.4378], ["Ga", "4i", 0.4879, 0, 0.1147]], "relaxed_in": "r²SCAN", "starting_structure": "a calculated one from the Alexandria database"}, "values": {"plasma_frequency_eV": 3.65, "rms_fermi_velocity_1e5_m_per_s": 4.31, "resistivity_times_mean_free_path_1e-16_ohm_m2": 17.3, "lowest_plasma_frequency_eV": 3.04, "highest_plasma_frequency_eV": 4.29, "resistivity_times_mean_free_path_along_best_axis_1e-16_ohm_m2": 12.9, "resistivity_times_mean_free_path_along_worst_axis_1e-16_ohm_m2": 22.8}, "ground_state": {"method": "r²SCAN", "program": "dft", "energy_above_hull_meV_per_atom": 20, "magnetic_order": "none"}, "notes_on_the_results": {"notes": ["The plasma frequency is 4.29 eV along b, 3.52 at 4° from [101] and 3.04 at 4° from [10−1], with a root mean square of 3.65. On their own k-mesh, these sums have 0.63 states per eV and atom at the Fermi level.", "The resistivity times λ is 12.9 × 10⁻¹⁶ Ω m² along b, 19.2 at 13° from the normal to the ab plane and 22.8 at 13° from a, with a harmonic mean of 17.3."]}, "run_times": {"this_property": ["r²SCAN single point with band energies, 7 runs (10 atoms, 240 k-points): from 15 s (bands at 128 k-points) to 53 s (bands at 1,876 k-points) on 16 vCPUs (AMD EPYC), summing to 3.2 min.", "BoltzTraP2, band interpolation and Boltzmann transport, 4 runs (10 atoms, 6 bands): from 4 s (128 irreducible k-points) to 23 s (1,876 irreducible k-points) on 4 vCPUs (AMD EPYC), summing to 38 s.", "Together these used 54 vCPU-minutes."]}}